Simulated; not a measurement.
{"formula": "Ba2Ag2TeSe2", "space_group": "C2/m", "property": "effective masses", "method": {"name": "r²SCAN+rVV10 without spin–orbit coupling or phonons, as the bare bands' conductivity masses, averaged over each edge's carriers at 300 K", "program": "The DFT code and BoltzTraP2 26.3.1", "known_error": "In our tests against HSE06 with spin–orbit coupling, r²SCAN's mean masses were 8% off for the electrons of 12 semiconductors and 13% off for the holes of nine, which were mostly too light."}, "notes": ["A carrier's mass is the harmonic mean over directions.", "The distance to the next band is the least at one k-point, among the states within 0.1 eV of the edge.", "Spin–orbit coupling on its heavy atoms can change the masses markedly.", "The remaining notes are on the crystal's structure and ground state.", "r²SCAN+rVV10 puts Cu's and Ag's filled d levels too high, so such a compound's gap is typically 0.6 to 1.1 eV too narrow, and can close.", "With spin–orbit coupling a gap in r²SCAN+rVV10 is usually too narrow, so it needn't be nearer the real one than the gap without."], "values": {"electron_mass_mₑ": 0.27, "electron_masses_by_direction_mₑ": {"normal to the bc plane": 0.23, "along b": 0.25, "along c": 0.37}, "electron_density_of_states_mass_mₑ": 0.26, "effective_density_of_conduction_states_at_300_K_per_cm3": 3.3e+18, "conduction_bottom_at": "Γ", "distance_to_the_next_conduction_band_eV": 1.39, "hole_mass_mₑ": 0.6, "hole_masses_by_direction_mₑ": {"along b": 0.29, "along a": 0.65, "normal to the ab plane": 20}, "hole_density_of_states_mass_mₑ": 1.9, "effective_density_of_valence_states_at_300_K_per_cm3": 6.3e+19, "valence_top_at": "Γ", "distance_to_the_next_valence_band_eV": 0.01}, "structure": {"cell": {"a": 15.677, "b": 4.638, "c": 6.456, "beta": 109.03}, "sites": [["Ag", "4i", 0.0894, 0, 0.6792], ["Ba", "4i", 0.3338, 0, 0.8123], ["Te", "2a", 0, 0, 0], ["Se", "4i", 0.3255, 0, 0.3102]], "relaxed_in": "r²SCAN+rVV10", "starting_structure": "a calculated one from the Alexandria database"}, "ground_state": {"method": "r²SCAN+rVV10", "program": "dft", "energy_above_hull_meV_per_atom": 108, "magnetic_order": "none"}, "run_times": {"this_property": ["r²SCAN+rVV10 single point with band energies, 2 runs (7 atoms, 48 k-points): 8 s (bands at 1 k-point) and 13 s (bands at 70 k-points) on 4 vCPUs (AMD EPYC).", "r²SCAN+rVV10 single point with band energies, 4 runs (7 atoms, 48 k-points): from 8 s (bands at 261 k-points) to 13 s (bands at 320 k-points) on 16 vCPUs (AMD EPYC), summing to 44 s.", "BoltzTraP2, band interpolation and Boltzmann transport (7 atoms, 3 bands, 585 irreducible k-points): 5 s on 4 vCPUs (AMD EPYC).", "Together these used 13 vCPU-minutes."]}}